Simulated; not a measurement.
{"title": "On fluorinated wurtzite ZnO(10-10), with 11.9 F per nm², one Zn atom takes 1 THF", "sort": "ligand addition", "process": "A model of a step in thermal atomic layer etching. Materials and reagents are varied systematically, so this pair needn't be a known or workable etch.", "surface": "fluorinated wurtzite ZnO(10-10), with 11.9 F per nm². The reacting atom is one of the top Zn atoms, chosen for its bonds to F. It starts with 4 F and 1 O as neighbours, of which no F is terminal.", "notation": "Each energy is that of its equation's right side less the left, so it's negative where energy is released. What isn't in square brackets is a gas. THF is tetrahydrofuran.", "series": [{"series": "On fluorides and fluorinated surfaces, a metal atom takes 1 THF", "what_changes": "the surface", "here": "fluorinated wurtzite ZnO(10-10), with 11.9 F per nm²"}, {"series": "On fluorinated wurtzite ZnO(10-10), with 11.9 F per nm², one Zn atom takes 1 of a neutral base", "what_changes": "the ligand", "here": "THF"}, {"series": "On fluorinated wurtzite ZnO(10-10), with 11.9 F per nm², one Zn atom takes one THF after another", "what_changes": "their number", "here": 1}], "method": {"slab": "The slab was cut from the bulk crystal, with 4 bilayers, of which the lowest 2 are held. Some of the top layer's O were each exchanged for two F, at places that were sought with the learned potential PET-MAD and ranked in r²SCAN+rVV10. That layer is an oxyfluoride, with about a quarter of the F below the surface. Its back has the same ending, which is held too. For this record DFT relaxed all but the 72 held atoms of the slab's 144 (Zn₆₄O₄₈F₃₂), in a periodic cell of 12.23 by 12.23 Å at 116° (1.34 nm²) that is 32.5 Å high.", "dft": "Plane-wave PAW DFT in our DFT code, with a cutoff of 570 eV (around which the plane waves fade out), the Γ point alone, Gaussian smearing of 0.02 eV and a dipole correction. Each gas is one molecule in a box, at the same cutoff. Structures were converged on r²SCAN+rVV10's own forces, to 0.03 eV/Å unless a doubt says otherwise, by our optimiser, in which a learned potential only chooses the next point. Each energy is then a single point with a search for lower electronic states, magnetic ones included. The values in HSE06-D3(BJ), rev-vdW-DF2, RPBE and ωB97M-V are such single points on r²SCAN+rVV10's structures, and not those methods' own minima or saddles. RPBE has no dispersion term, so can put a state that dispersion binds, as it does a large adsorbed molecule, far too high.", "search": "Each changed surface was searched with the potential PET-MAD-S 1.6, learned from r²SCAN without spin, with D3(BJ) added, in 144 to 624 relaxations from random starts, short hot dynamics, ligands placed anew and hops of anions. Only forms in which every ligand is whole and bonded to the reacting atom, and no other metal atom has moved by over 1.6 Å, were counted. Those counts include a deeper search, from new starts and with more moves of anions, for the surface without its Zn atom and 2 F. The vacancy was also searched without the limit on moves, which gained 0.1 eV at most. More starts were then made from these states' forms and their relatives' (with other ligands, or more or fewer, on this slab or a like one), and most were first relaxed and ranked with a second learned potential. Such a start led DFT to the given form of [the surface with 1 THF on its Zn atom]. This record's counts and times leave out that ranking, and the starts that weren't kept. Molecules' shapes and spins were searched with the learned potential OrbMol-v2. DFT relaxed the lowest one or few of each, and its own lowest is given. A lower form may exist."}, "known_errors": ["This sort of step hasn't been checked against measurements on surfaces.", "A search with twice the effort and another seed led DFT to a form of one of the changed surfaces over 0.1 eV lower in 11 of 46 repeated cases (by up to 1.33 eV). Those repeats were made without any deeper search. On halides, slabs with 1.5 to 2.1 times the atoms changed 12 cases' energies by 0.076 eV on average (2.1% of their mean size), and by at most 0.22. VASP, on the same structures and where it found the same total moments, changed 26 cases' energies by 0.035 eV on average (1.3% of their mean size), and by at most 0.18. A finer k-mesh changed 24 cases' energies by 0.007 eV on average (0.2% of their mean size), and by at most 0.08.", "With two or more ligands on the atom, one search alone can miss a far lower form. ", "Molecules and crystals passed our check of the changes between like cases, against measured or tabulated enthalpies, which include the vibrations that these energies lack. r²SCAN+rVV10's mean errors, with their shares of the enthalpies' mean size, were 0.17 eV (5%) for 19 sublimations of halides, 0.10 eV (9%) for 13 gaseous dimers and adducts, 0.31 eV (33%) for 9 gas reactions that each exchange two to four F for Cl (half of it from InF₃ alone) and 0.33 eV (35%) for 4 reactions that form gaseous acetylacetonates. In the first two groups its values mostly lie above the enthalpies. On r²SCAN+rVV10's structures the four shares were 4, 8, 50 and 52% in HSE06-D3(BJ); 11, 10, 39 and 46% in rev-vdW-DF2; 43, 42, 41 and 53% in RPBE; 4, 5, 35 and 24% in ωB97M-V.", "Energies are electronic ones, extrapolated to no smearing, with no zero-point, thermal or entropy terms and no spin–orbit coupling. They hold for this slab and coverage, and the slab's size wasn't varied for this case.", "These are differences between minima. No barrier was calculated, nor any decomposition of the ligands, and each gas is the one written molecule, though some would condense or form larger ones."], "values": [{"quantity": "energy to take up the last ligand", "definition": "[the starting surface] + THF → [the surface with 1 THF on its Zn atom]", "eV": {"r²SCAN+rVV10": -1.45, "HSE06-D3(BJ)": -1.41, "rev-vdW-DF2": -1.32, "RPBE": -0.83, "ωB97M-V": -1.51}, "agreement": "The 4 methods with dispersion agree on the sign, and span 0.19 eV, or 13% of r²SCAN+rVV10's value. RPBE, without dispersion, has the same sign as r²SCAN+rVV10."}, {"quantity": "energy for the atom to leave with its ligands", "definition": "[the surface with 1 THF on its Zn atom] → [the surface without its Zn atom and 2 F] + ZnF₂(THF)", "eV": {"r²SCAN+rVV10": 3.31, "HSE06-D3(BJ)": 3.21, "rev-vdW-DF2": 2.81, "RPBE": 1.81, "ωB97M-V": 3.34}, "agreement": "The 4 methods with dispersion agree on the sign, and span 0.53 eV, or 16% of r²SCAN+rVV10's value. RPBE, without dispersion, has the same sign as r²SCAN+rVV10."}, {"quantity": "energy for the atom to leave as its plain halide", "definition": "[the starting surface] → [the surface without its Zn atom and 2 F] + ZnF₂", "eV": {"r²SCAN+rVV10": 2.76, "HSE06-D3(BJ)": 2.6, "rev-vdW-DF2": 2.21, "RPBE": 1.41, "ωB97M-V": 2.68}, "agreement": "The 4 methods with dispersion agree on the sign, and span 0.55 eV, or 20% of r²SCAN+rVV10's value. RPBE, without dispersion, has the same sign as r²SCAN+rVV10."}, {"quantity": "energy of the whole removal from this site", "definition": "[the starting surface] + THF → [the surface without its Zn atom and 2 F] + ZnF₂(THF)", "eV": {"r²SCAN+rVV10": 1.86, "HSE06-D3(BJ)": 1.79, "rev-vdW-DF2": 1.49, "RPBE": 0.97, "ωB97M-V": 1.82}, "agreement": "The 4 methods with dispersion agree on the sign, and span 0.37 eV, or 20% of r²SCAN+rVV10's value. RPBE, without dispersion, has the same sign as r²SCAN+rVV10."}], "notes": ["With 1 THF, 1 of the surface's own O has changed site. That state's energy includes this, on which the methods can differ much.", "Around the vacancy, 1 of the surface's own O has changed site. That state's energy includes this, on which the methods can differ much."], "states": {"about": "All of these are r²SCAN+rVV10's, unless a key names another method. An atom's number is its place in the cell, and a bonded neighbour is any atom within about 1.3 times the sum of the covalent radii. A slab's gap and edges are those of the whole thin slab at its k-points, surface states and underside included, so they aren't the material's own. Where a molecule has no bound empty level, its LUMO is a state of its box. The dipole is the whole cell's, and is positive where its positive end is on top. Numbers differ from state to state. Positions are those of the reacting atom, its ligands and their bonded neighbours, or of the atoms around a vacancy, with the vacuum along +z.", "each": [{"state": "the starting surface", "formula": "Zn₆₄O₄₈F₃₂", "bonded_neighbours_Å": {"Zn131": "F139 1.92, F144 1.94, F122 2.08, F107 2.23, O117 2.01"}, "bonds_that_tie_it_to_the_surface_Å": {"Zn131": [1.92, 1.94, 2.01, 2.08, 2.23]}, "bader_charges_e": {"Zn131": 1.46}, "gap_eV": {"r²SCAN+rVV10": 1.79, "HSE06-D3(BJ)": 3.08}, "band_edges_from_the_vacuum_eV": {"r²SCAN+rVV10": {"highest_filled": -7.93, "lowest_empty": -6.14}, "HSE06-D3(BJ)": {"highest_filled": -8.88, "lowest_empty": -5.8}}, "dipole_e_Å": -0.04, "positions_Å": "F107 -1.09 4.79 15.83; O117 0.61 7.13 16.27; F122 1.87 4.48 16.88; Zn131 0.19 5.58 17.47; F139 -0.90 4.21 18.26; F144 0.99 6.71 18.82"}, {"state": "the surface with 1 THF on its Zn atom", "formula": "Zn₆₄C₄H₈O₄₉F₃₂", "other_starts_relaxed_by_dft_lie_higher_by_eV": [0.33, 0.34, 0.35, 0.41], "bonded_neighbours_Å": {"Zn131": "F139 1.92, F144 1.95, O117 1.96, O145 1.97"}, "bonds_that_tie_it_to_the_surface_Å": {"Zn131": [1.92, 1.95, 1.96]}, "ligands'_bonds_to_metal_atoms_Å": ["THF: O145–Zn131 1.97"], "rise_from_its_starting_place_Å": 1.0, "bader_charges_e": {"Zn131": 1.43, "O145": -1.1, "sum over the ligands": 0.11}, "gap_eV": {"r²SCAN+rVV10": 1.74, "HSE06-D3(BJ)": 3.02}, "band_edges_from_the_vacuum_eV": {"r²SCAN+rVV10": {"highest_filled": -6.53, "lowest_empty": -4.79}, "HSE06-D3(BJ)": {"highest_filled": -7.46, "lowest_empty": -4.45}}, "dipole_e_Å": 0.96, "positions_Å": "O117 -2.30 7.05 17.11; Zn131 -1.18 6.21 18.48; F139 -1.28 4.30 18.49; F144 0.49 7.20 18.59; O145 -1.88 6.52 20.29; C146 -3.15 5.90 20.69; C147 -3.90 7.03 21.36; C148 -2.78 7.80 22.06; C149 -1.66 7.76 21.04; H150 -3.62 5.51 19.79; H151 -2.91 5.08 21.37; H152 -4.66 6.65 22.05; H153 -4.39 7.65 20.61; H154 -2.48 7.29 22.98; H155 -3.06 8.82 22.30; H156 -1.73 8.59 20.33; H157 -0.66 7.71 21.46"}, {"state": "THF", "formula": "C₄H₈O", "bader_charges_e": {"O1": -1.09}}, {"state": "the surface without its Zn atom and 2 F", "formula": "Zn₆₃O₄₈F₃₀", "other_starts_relaxed_by_dft_lie_higher_by_eV": [0.12, 0.54, 0.57], "bonded_neighbours_Å": {"F141": "Zn113 2.04, Zn101 2.05, Zn132 2.16", "F122": "Zn110 1.92, Zn115 1.98", "Zn113": "O126 1.84, O97 1.94, F124 1.99, F141 2.04", "Zn112": "O127 1.84, O95 1.94, F124 1.99, F106 2.04", "Zn101": "O99 1.93, O79 1.94, O76 1.96, F141 2.05", "Zn135": "O128 1.86, O120 1.96, F139 1.93, F106 2.23", "Zn91": "O78 1.94, O96 1.94, O76 1.95, F106 2.04", "O117": "Zn90 1.93, Zn109 1.94, Zn132 1.97, Zn130 2.05"}, "gap_eV": {"r²SCAN+rVV10": 1.8, "HSE06-D3(BJ)": 3.09}, "dipole_e_Å": 0.03, "positions_Å": "Zn91 -0.54 4.08 14.19; Zn101 1.22 6.85 14.25; Zn112 -2.98 5.39 16.13; Zn113 -1.09 8.41 16.19; O117 2.30 10.07 16.04; F122 2.46 4.15 17.10; Zn135 -1.55 2.36 17.23; F141 0.70 7.43 16.14"}, {"state": "ZnF₂(THF)", "formula": "ZnC₄H₈OF₂", "other_starts_relaxed_by_dft_lie_higher_by_eV": [0.13], "bonded_neighbours_Å": {"Zn1": "F2 1.75, F3 1.75, O4 2.08"}, "bader_charges_e": {"Zn1": 1.38, "F2": -0.73, "F3": -0.73, "O4": -1.11}, "homo_lumo_gap_eV": {"r²SCAN+rVV10": 6.06, "HSE06-D3(BJ)": 7.19}, "positions_Å": "Zn1 8.63 6.83 8.81; F2 9.45 6.47 7.30; F3 8.18 6.76 10.51; O4 7.54 8.51 8.23; C5 7.99 9.28 7.10; C6 8.76 10.45 7.70; C7 8.22 10.57 9.15; C8 7.15 9.47 9.23; H9 8.58 8.61 6.47; H10 7.10 9.62 6.55; H11 9.83 10.24 7.71; H12 8.61 11.36 7.13; H13 9.01 10.38 9.87; H14 7.79 11.55 9.36; H15 7.11 8.95 10.18; H16 6.16 9.85 8.96"}, {"state": "ZnF₂", "formula": "ZnF₂", "bonded_neighbours_Å": {"Zn1": "F3 1.71, F2 1.71"}, "bader_charges_e": {"Zn1": 1.36, "F3": -0.68}}]}, "run_times": ["r²SCAN+rVV10 relaxation in our DFT code, with the learned potential PET-MAD choosing the steps, 13 runs (141 to 157 atoms): 41 to 202 s each on 16 vCPUs (AMD EPYC, AMD EPYC 9755, Intel Xeon, Intel Xeon 6975P-C).", "r²SCAN+rVV10 single point in our DFT code, with a search for lower electronic states, 13 runs (141 to 157 atoms): 67 to 329 s each on 16 vCPUs (AMD EPYC, AMD EPYC 9755, Intel Xeon, Intel Xeon 6975P-C).", "search for low forms with the learned potential PET-MAD and D3(BJ), 6 runs (141 to 157 atoms): 1,635 to 4,819 s each on 16 vCPUs (AMD EPYC).", "search for low forms with the learned potential PET-MAD and D3(BJ) (144 atoms): 1,918 s on 32 vCPUs (AMD EPYC).", "rev-vdW-DF2 single point in our DFT code, with a search for lower electronic states, 4 runs (141 to 157 atoms): 48 to 181 s each on 16 vCPUs (AMD EPYC, AMD EPYC 9755, Intel Xeon 6975P-C).", "RPBE single point in our DFT code, with a search for lower electronic states, 4 runs (141 to 157 atoms): 33 to 127 s each on 16 vCPUs (AMD EPYC, AMD EPYC 9755, AMD EPYC 9R45).", "HSE06-D3(BJ) single point in our DFT code, with a search for lower electronic states (144 atoms): 15 s on one H200.", "ωB97M-V single point in our DFT code, with a search for lower electronic states (144 atoms): 29 s on one H200.", "HSE06-D3(BJ) single point in our DFT code, with a search for lower electronic states (157 atoms): 19 s on one H100.", "ωB97M-V single point in our DFT code, with a search for lower electronic states (157 atoms): 36 s on one H100.", "search for a molecule's low forms with the learned potential OrbMol-v2, 3 runs (3 to 16 atoms): 10 to 42 s each on 8 vCPUs (AMD EPYC, Intel Xeon).", "r²SCAN+rVV10 relaxation of a molecule in our DFT code, with the learned potential OrbMol-v2 choosing the steps, 4 runs (3 to 16 atoms): 16 to 56 s each on 16 vCPUs (AMD EPYC, Intel Xeon).", "r²SCAN+rVV10 single point of a molecule in our DFT code, with a search for lower electronic states, 4 runs (3 to 16 atoms): 30 to 138 s each on 8 vCPUs (AMD EPYC, Intel Xeon).", "rev-vdW-DF2 single point of a molecule in our DFT code, with a search for lower electronic states, 3 runs (3 to 16 atoms): 16 to 88 s each on 8 vCPUs (AMD EPYC, Intel Xeon).", "RPBE single point of a molecule in our DFT code, with a search for lower electronic states, 3 runs (3 to 16 atoms): 10 to 34 s each on 8 vCPUs (AMD EPYC).", "HSE06-D3(BJ) single point of a molecule in our DFT code, with a search for lower electronic states, 2 runs (3 to 13 atoms): 22 to 38 s each on 8 vCPUs (AMD EPYC).", "a run of our DFT code that needed more memory (13 atoms): 41 s on 8 vCPUs (AMD EPYC).", "ωB97M-V single point of a molecule in our DFT code, with a search for lower electronic states (13 atoms): 18 s on one H200.", "HSE06-D3(BJ) single point in our DFT code, with a search for lower electronic states, 2 runs (141 atoms): 345 to 509 s each on 16 vCPUs (AMD EPYC, Intel Xeon).", "ωB97M-V single point in our DFT code, with a search for lower electronic states, 2 runs (141 atoms): 937 to 1,202 s each on 16 vCPUs (AMD EPYC).", "HSE06-D3(BJ) single point of a molecule in our DFT code, with a search for lower electronic states (16 atoms): 27 s on 16 vCPUs (AMD EPYC).", "ωB97M-V single point of a molecule in our DFT code, with a search for lower electronic states (16 atoms): 131 s on 16 vCPUs (Intel Xeon).", "ωB97M-V single point of a molecule in our DFT code, with a search for lower electronic states (3 atoms): 60 s on 8 vCPUs (AMD EPYC)."]}